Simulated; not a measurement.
{"formula": "Fe2TeO6", "space_group": "P4_2/mnm", "property": "band gap and magnetic moments under pressure", "method": {"name": "r²SCAN+U (U = 2.5 eV on Fe), from cells of slightly less and more volume with the shape and atoms relaxed, at 0 K", "program": "dft", "known_error": "In our tests of r²SCAN on nine mostly stiff crystals without moments, the gap's dE/d ln V was on average 1.0 eV from the measured one and its dE/dP 7 meV per GPa, though a soft crystal's error per GPa can be many times that, and those tests say nothing of a magnet's slopes."}, "notes": ["The slopes leave out spin–orbit coupling, which can change them.", "The remaining notes are on the crystal's structure and ground state.", "In our tests on oxides, the gap in r²SCAN with a U missed measured ones by 0.5 eV on average, and was about as often too wide as too narrow.", "r²SCAN+U can choose the wrong magnetic order, or give one to a crystal that really has none."], "structure": {"cell": {"a": 4.618, "c": 9.126}, "sites": [["Fe", "4e", 0, 0, 0.3348], ["Te", "2a", 0, 0, 0], ["O", "4f", 0.2961, 0.2961, 0], ["O", "8j", 0.3077, 0.3077, 0.3396]], "relaxed_in": "r²SCAN+U (U = 2.5 eV on Fe)", "starting_structure": "a measured one from the Crystallography Open Database"}, "values": {"gap_slope_with_pressure_meV_per_GPa": 18.8, "gap_slope_with_log_volume_eV": -3.77, "least_direct_gap_slope_with_log_volume_eV": -2.89, "log_moment_slope_with_log_volume": 0.09, "hydrostatic_bulk_modulus_GPa": 201}, "ground_state": {"method": "r²SCAN+U", "program": "dft", "energy_above_hull_meV_per_atom": 0, "band_gap_eV": 2.25, "band_gap_with_spin_orbit_eV": 2.25, "magnetic_order": "antiferromagnetic"}, "notes_on_the_results": {"notes": ["With 2% less and more volume (steps of 0.02 in ln V), and the shape and atoms relaxed, in the same magnetic order, the pressure changes by +4.21 and −3.82 GPa, which is a bulk modulus of 201 GPa. Each 1% of volume changes a by 0.40% and c by 0.21%.", "The r²SCAN+U gap changes by +76 meV when squeezed and by −75 meV when stretched, so dE/d ln V is −3.77 eV and dE/dP is 18.8 meV per GPa.", "The least direct gap changes by +58 meV when squeezed and by −57 meV when stretched, so its dE/d ln V is −2.89 eV and its dE/dP is 14.4 meV per GPa.", "The integral of the spin density's size, which is 1.00 μB per atom, changes by −0.18% when squeezed and by +0.17% when stretched, so d ln m/d ln V is 0.09."]}, "run_times": {"this_property": ["r²SCAN+U relaxation in a fixed cell, 5 runs (18 atoms, 192 k-points, spin-polarised): from 16 s (1 step) to 27 s (4 steps) on 16 vCPUs (AMD EPYC), summing to 1.8 min.", "r²SCAN+U single point with band energies, 3 runs (18 atoms, 192 k-points, bands at 31 k-points, spin-polarised): 17 s each on 16 vCPUs (AMD EPYC), summing to 51 s.", "Together these used 42 vCPU-minutes."]}}